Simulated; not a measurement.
{"formula": "LaIrO5", "space_group": "P-1", "property": "orbital make-up of the electronic states", "method": {"name": "r²SCAN, with Löwdin's projections of the states", "program": "our DFT code", "known_error": "In our tests on 61 crystals, our DFT code and VASP agreed within 0.05 eV on a centre and 1 point on a share nine times in ten, but another choice of orbitals often changes a share by 10 to 60% of itself, and typically moves a centre by 0.1 eV, or by 0.3 for an early metal's d and 0.7 for a metal's p."}, "notes": ["Our DFT code projects the states on free atoms' orbitals, made orthogonal by Löwdin's method, and our own script averages over energy, so counts and shares are approximate.", "A shell's centre is the mean energy of the middle 80% of its filled states, over all its element's atoms, and its marks are the means around their 10% and 90% points. Its count includes its share of the bonds, so a formally empty shell has one too.", "What a shell has below the lowest energy that is counted, as in the 2s bands of N, O and F, is left out, so its count can be short.", "Energies are from the Fermi level, and states are counted down to −12 eV. A shell may have gaps between its marks, so its centre is a mean and needn't be a level. Weight in a distant band can pull a mark far out, and the centre too.", "Densities of states are of both spins, and are converged to about 5%, except beside narrow peaks and in dips. Those at the Fermi level are averaged over about 0.1 eV, so beside a steep edge they take in its tail.", "The rest of the states lies in shells that aren't named, such as most elements' outer s, or in no orbital, as between the atoms. Most metals' empty p shells aren't projected on, so their neighbours' counts and shares take in part of that weight.", "The d shell of La is wide enough to take in part of the neighbours' states, so its weight in the filled states and at the Fermi level can be too high.", "The f shell of La is empty in the free atom, so its count is mixed in from other states, and its weight in the filled states and at the Fermi level depends much on the projection.", "These states are calculated without spin–orbit coupling, which would split Ir 5d.", "The remaining notes are on the crystal's structure and ground state.", "Without a U, r²SCAN can turn an insulating oxide or halide with moments into a metal.", "r²SCAN can give a metal moments that are too large, or that the real one lacks, and can choose the wrong order."], "caution": "The crystal's structure or ground state is in some doubt; see the notes after the results.", "values": {"filled_shells": {"La 5d": {"electrons_per_atom": 1.1, "centre_eV": -3.45, "lower_mark_eV": -6.6, "upper_mark_eV": -1.3}, "La 4f": {"electrons_per_atom": 0.2, "centre_eV": -2.43, "lower_mark_eV": -5.5, "upper_mark_eV": -0.9}, "Ir 5d": {"electrons_per_atom": 5.8, "centre_eV": -5.7, "lower_mark_eV": -7.1, "upper_mark_eV": -1.2}, "O 2p": {"electrons_per_atom": 4.7, "centre_eV": -2.98, "lower_mark_eV": -6.4, "upper_mark_eV": -1.1}}, "states_at_the_fermi_level_per_eV_per_atom": 0.15, "mean_states_per_eV_per_atom_in_ranges_from_the_fermi_level": {"−1.5 to 0 eV": 0.53, "−0.3 to 0 eV": 0.48, "0 to 0.3 eV": 0.19, "0 to 1.5 eV": 0.38}, "shares_at_the_fermi_level_percent": {"O 2p": 57, "Ir 5d": 37, "La 5d": 3, "La 4f": 1, "the rest": 2}, "states_at_the_fermi_level_per_eV_per_atom_of_its_element": {"La 5d": 0.035, "La 4f": 0.008, "Ir 5d": 0.39, "O 2p": 0.12}}, "structure": {"cell": {"a": 5.615, "b": 5.684, "c": 7.522, "alpha": 69.73, "beta": 70.06, "gamma": 71.66}, "sites": [["La", "2i", 0.4409, 0.5568, 0.2487], ["Ir", "1a", 0, 0, 0], ["Ir", "1b", 0, 0, 0.5], ["O", "2i", 0.0112, 0.8665, 0.2823], ["O", "2i", 0.2059, 0.2188, 0.336], ["O", "2i", 0.2488, 0.1767, 0.9385], ["O", "2i", 0.2614, 0.7058, 0.9625], ["O", "2i", 0.2987, 0.7325, 0.5323]], "relaxed_in": "r²SCAN", "starting_structure": "a calculated one from the Alexandria database"}, "ground_state": {"method": "r²SCAN", "program": "our DFT code", "energy_above_hull_meV_per_atom": 147, "magnetic_order": "antiferromagnetic", "kind_of_order_is_decided_in_this_method": false}, "notes_on_the_results": {"notes": ["Within 1.5 eV of the Fermi level the density of states, per eV and atom and averaged over about 0.1 eV, is highest (0.96) at −1.10 eV. Within 1.5 eV of the Fermi level it is lowest (0.000) at the upper end of that range.", "The remaining notes are on the crystal's structure and ground state.", "The crystal's relaxation began in space group C2/c with 14 atoms in the primitive cell, and didn't keep that symmetry.", "The magnetic order is undecided, since the lowest states are too close to rank with confidence.", "Against the structure on which the magnetic orders were first compared, the lowest one's relaxation strains the crystal by up to 2.5% and shifts atoms by up to 0.52 Å.", "The ground state leaves out spin–orbit coupling, which is strong on Ir, and can change or remove the moments, and with them the order and any gap.", "A further run with spin–orbit coupling ended with markedly other moments than the ground state's, which may or may not be the coupling's doing."]}, "run_times": {"this_property": ["Our DFT code, r²SCAN single point with density of states (28 atoms, 140 k-points, 910-point k-mesh for the density of states, spin-polarised): 5.8 min on 16 vCPUs (AMD EPYC)."]}}